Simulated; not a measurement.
{"formula": "Bi2OS2", "space_group": "P4/nmm", "property": "spin–orbit splittings at the band edges", "method": {"name": "r²SCAN with spin–orbit coupling", "program": "dft", "known_error": "In our tests on 11 semiconductors with no atom heavier than tellurium, r²SCAN's split-off energies were typically 5% under the measured ones (in Carrier and Wei, arXiv:cond-mat/0403409), while its gaps are usually too narrow, and its spin splittings have had only one test against measurement (Sakano et al., arXiv:1205.3005)."}, "notes": ["The bands, and so the gap, were made self-consistent with spin–orbit coupling, with no atom moved.", "The crystal has an inversion, which with time reversal keeps every level twofold, so no band's spins are split.", "Coordinates of k are in the reciprocal axes of the conventional cell.", "The remaining notes are on the crystal's structure and ground state.", "The ground state's two gaps alone don't show whether spin–orbit coupling has inverted the bands.", "Without spin–orbit coupling, the gap in r²SCAN+rVV10 of a compound of Pb, Bi or Po can be far wider than the real one, as it is in PbTe and Bi₂Te₃.", "With spin–orbit coupling a gap in r²SCAN+rVV10 is usually too narrow, unless the bands are inverted, so it needn't be nearer the real one than the gap without."], "caution": "Some of these results are doubtful; see the notes after them.", "structure": {"origin_choice": 2, "cell": {"a": 3.948, "c": 13.913}, "sites": [["Bi", "2c", 0.25, 0.25, 0.0898], ["Bi", "2c", 0.25, 0.25, 0.6331], ["O", "2a", 0.75, 0.25, 0], ["S", "2c", 0.25, 0.25, 0.3924], ["S", "2c", 0.25, 0.25, 0.8129]], "relaxed_in": "r²SCAN+rVV10", "starting_structure": "a calculated one from the Materials Project"}, "values": {"r²SCAN_gap_without_the_coupling_eV": 1.1, "r²SCAN_gap_with_the_coupling_eV": 0.5, "valence_top_at": "near k = (0.47, 0, 0)", "conduction_bottom_at": "near k = (0.47, 0, 0)", "valence_spin_splitting_meV": 0, "valence_spin_splitting_coefficient_α_eV_Å": 0, "conduction_spin_splitting_meV": 0, "conduction_spin_splitting_coefficient_α_eV_Å": 0}, "measured": ["Measured: band gap 0.99 eV (tetragonal layered, CeOBiS2 type, powder, diffuse reflectance).", "Measured: optical gap 0.99 eV (from a Tauc plot that assumes a direct transition, at an unstated temperature, by diffuse reflectance, on a powder)."], "ground_state": {"method": "r²SCAN+rVV10", "program": "dft", "energy_above_hull_meV_per_atom": 0, "magnetic_order": "none"}, "notes_on_the_results": {"notes": ["In so narrow a gap the coupling may have inverted the bands, which this calculation doesn't check.", "Without the coupling, neither edge is a threefold level that lies clear of the other bands, so no split-off energy is given."]}, "run_times": {"this_property": ["r²SCAN single point, 2 runs (10 atoms): 5 s (50 k-points) and 6 s (196 k-points) on 4 vCPUs.", "r²SCAN single point with band energies, 6 runs (10 atoms, 50 k-points): from 5 s (bands at 7 k-points) to 9 s (bands at 10 k-points) on 4 vCPUs, summing to 46 s.", "r²SCAN+SOC single point with band energies (10 atoms, 50 k-points, with a search for the band edges): 3.1 min on 16 vCPUs (Intel Xeon).", "Together these used 53 vCPU-minutes."]}}